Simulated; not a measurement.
{"formula": "Sr2Bi2Se5", "space_group": "P-3m1", "property": "infrared spectrum", "method": {"name": "r²SCAN+rVV10, from the harmonic vibrations at Γ and the Born charges, with the response to a field in r²SCAN", "program": "dft", "known_error": "In our tests of r²SCAN on 200 measured infrared and Raman lines of 41 crystals, half of the frequencies were within 1.6% and nine in ten within 7%, soft ones worst, but no intensity was compared with a measurement."}, "notes": ["By symmetry, the optical modes are 4A1g + 4Eg, seen in Raman spectra alone; and 4A2u + 4Eu, seen in infrared spectra alone.", "Only a few kinds of bond are examined in naming a mode's motion, so it may also stretch others.", "The lines are at their harmonic, transverse frequencies. Stability away from Γ wasn't calculated. Intensities are areas, averaged over directions and for a mole of the formula as it's written. A relative one has the largest as 100, and is null where symmetry forbids the line. Brackets give the direction of the field that is absorbed. Only the main shares of the kinetic energy are given.", "The remaining notes are on the crystal's structure and ground state.", "The ground state's two gaps alone don't show whether spin–orbit coupling has inverted the bands.", "Without spin–orbit coupling, the gap in r²SCAN+rVV10 of a compound of Pb, Bi or Po can be far wider than the real one, as it is in PbTe and Bi₂Te₃.", "With spin–orbit coupling a gap in r²SCAN+rVV10 is usually too narrow, unless the bands are inverted, so it needn't be nearer the real one than the gap without."], "caution": "Some of these results are doubtful; see the notes after them.", "structure": {"cell": {"a": 4.27, "c": 16.909}, "sites": [["Sr", "2d", "1/3", "2/3", 0.1094], ["Bi", "2c", 0, 0, 0.3316], ["Se", "1a", 0, 0, 0], ["Se", "2d", "1/3", "2/3", 0.4189], ["Se", "2d", "1/3", "2/3", 0.7819]], "relaxed_in": "r²SCAN+rVV10", "starting_structure": "a calculated one, made by putting other elements into a structure from the Materials Project or the Crystallography Open Database and relaxing it with the learned potential PET-OMat"}, "values": {"infrared_active_lines": 8, "strongest_line_cm-1": 103, "its_intensity_km_per_mol": 1149, "total_intensity_km_per_mol": 2807, "highest_polar_longitudinal_frequency_cm-1": 212, "lines": [{"frequency_cm-1": 25, "symmetry": "Eg", "relative_intensity": null, "raman_active": true, "kinetic_energy": "Bi 78%, Se 20%"}, {"frequency_cm-1": 43, "symmetry": "Eu (⊥ c)", "relative_intensity": 27, "raman_active": false, "kinetic_energy": "Bi 42%, Sr 30%, Se 28%"}, {"frequency_cm-1": 44, "symmetry": "A1g", "relative_intensity": null, "raman_active": true, "kinetic_energy": "Bi 61%, Se 35%"}, {"frequency_cm-1": 75, "symmetry": "Eg", "relative_intensity": null, "raman_active": true, "kinetic_energy": "Se 47%, Sr 43%", "motion": "stretches Bi–Se"}, {"frequency_cm-1": 80, "symmetry": "A2u (∥ c)", "relative_intensity": 0, "raman_active": false, "kinetic_energy": "Se 46%, Sr 31%, Bi 23%"}, {"frequency_cm-1": 103, "symmetry": "Eu (⊥ c)", "relative_intensity": 100, "raman_active": false, "kinetic_energy": "Se 83%", "motion": "stretches Bi–Se"}, {"frequency_cm-1": 122, "symmetry": "Eg", "relative_intensity": null, "raman_active": true, "kinetic_energy": "Se 50%, Sr 43%", "motion": "stretches Bi–Se"}, {"frequency_cm-1": 130, "symmetry": "A1g", "relative_intensity": null, "raman_active": true, "kinetic_energy": "Se 57%, Sr 37%"}, {"frequency_cm-1": 132, "symmetry": "Eu (⊥ c)", "relative_intensity": 33, "raman_active": false, "kinetic_energy": "Se 91%", "motion": "stretches Bi–Se"}, {"frequency_cm-1": 142, "symmetry": "Eg", "relative_intensity": null, "raman_active": true, "kinetic_energy": "Se 83%", "motion": "stretches Bi–Se"}, {"frequency_cm-1": 147, "symmetry": "Eu (⊥ c)", "relative_intensity": 30, "raman_active": false, "kinetic_energy": "Se 58%, Sr 41%"}, {"frequency_cm-1": 151, "symmetry": "A2u (∥ c)", "relative_intensity": 24, "raman_active": false, "kinetic_energy": "Se 85%", "motion": "stretches Bi–Se"}, {"frequency_cm-1": 162, "symmetry": "A2u (∥ c)", "relative_intensity": 14, "raman_active": false, "kinetic_energy": "Se 72%, Bi 21%", "motion": "stretches Bi–Se"}, {"frequency_cm-1": 172, "symmetry": "A1g", "relative_intensity": null, "raman_active": true, "kinetic_energy": "Se 63%, Bi 30%", "motion": "stretches Bi–Se"}, {"frequency_cm-1": 184, "symmetry": "A2u (∥ c)", "relative_intensity": 15, "raman_active": false, "kinetic_energy": "Se 57%, Sr 32%"}, {"frequency_cm-1": 195, "symmetry": "A1g", "relative_intensity": null, "raman_active": true, "kinetic_energy": "Sr 53%, Se 44%"}]}, "ground_state": {"method": "r²SCAN+rVV10", "program": "dft", "energy_above_hull_meV_per_atom": 36, "magnetic_order": "none"}, "notes_on_the_results": {"notes": ["The Born charges, as means over directions and each element's atoms, are 2.57 for Sr, 4.53 for Bi and −2.84 for Se. A line's dipole needn't follow from the mean Born charges, since their principal values run from 2.22 to 3.26 for Sr, from 1.81 to 5.90 for Bi and from −3.52 to −0.53 for Se.", "Spin–orbit coupling more than halves the gap in r²SCAN+rVV10, so these values, which leave it out, may be far off."]}, "run_times": {"this_property": ["r²SCAN+rVV10 finite-difference Γ-point phonons with their ground state (9 atoms, 144 k-points): 77 s on 16 vCPUs (Intel Xeon).", "r²SCAN DFPT permittivity and Born charges with their ground state (9 atoms, 144 k-points, further k-points of its own for the field's response): 67 s on 4 vCPUs (AMD EPYC 9R45).", "Together these used 25 vCPU-minutes."]}}